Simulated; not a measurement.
{"formula": "CsF4", "space_group": "P2_1/c", "property": "relaxed structure and formation energy", "method": {"name": "r²SCAN", "program": "dft", "known_error": "On oxides and halides in our tests, it missed measured formation enthalpies by 0.07 eV per atom and volumes by 1% on average. Its competing phases and elements may have used any of our builds. Put on one zero, their energies agreed within 0.13 meV per atom in nine of ten, but about one magnetic run in fifty ended in another state."}, "notes": ["The hull is built from a list of measured and predicted phases of these elements, in the same method. Most of those were relaxed by a learned potential and then loosely by DFT, which in a few left the potential's cell as it was.", "A label such as F1 counts that element's sites, in the structure's order.", "The formation energy is relative to bcc Cs and F₂ molecules.", "Our list of phases has no other structure of this formula, so none was compared.", "DFT overbinds the F₃⁻ ion. In our test of the free ion, F⁻ and F₂ bind by 1.03 eV in CCSD(T), but by 1.76 in r²SCAN and 1.24 in HSE06. So a crystal that holds it can seem more stable than it is, by about that difference for each ion. In our tests on three salts of Br₃⁻ and I₃⁻, which are measured from the solid halogens, r²SCAN and HSE06 differed by under 0.1 eV, against 0.6 to 0.7 for those of F₃⁻.", "The gap of a halide in r²SCAN is typically 25 to 35% too narrow, by our tests."], "caution": "Some of these results are doubtful; see the notes after them.", "structure": {"cell": {"a": 8.194, "b": 5.886, "c": 9.098, "beta": 111.79}, "sites": [["Cs", "4e", 0.2565, 0.1497, 0.2821], ["F", "4e", 0.04, 0.6087, -0.009], ["F", "4e", 0.1359, 0.5552, 0.4389], ["F", "4e", 0.32, 0.6553, 0.4092], ["F", "4e", 0.502, 0.2471, 0.6231]], "relaxed_in": "r²SCAN", "before_relaxation": {"source": "a calculated one from the Open Quantum Materials Database", "space_group": "P2_1/c", "cell": {"a": 6.966, "b": 5.815, "c": 8.26, "beta": 109.89}, "sites": [["Cs", "4e", 0.2108, 0.2057, 0.3014], ["F", "4e", 0.0679, 0.6175, 0.0165], ["F", "4e", 0.1978, 0.5779, 0.5166], ["F", "4e", 0.3658, 0.7158, 0.4206], ["F", "4e", 0.4868, 0.1435, 0.6599]]}}, "values": {"formation_energy_eV_per_atom": -1.256, "energy_above_hull_meV_per_atom": 18, "cohesive_energy_eV_per_atom": 2.1, "band_gap_eV": 2.67, "gap_is_direct": false, "least_direct_gap_eV": 2.7, "density_g_per_cm3": 3.41, "volume_Å3_per_atom": 20.37, "magnetic_order": "none", "dimensions_of_bonding": 3, "is_polar": false, "nearest_neighbours_Å": {"F–F": 1.47, "Cs–F": 2.94}, "neighbours": {"Cs": "10 F at 2.94 to 3.40 Å [3 more F at 3.73 to 3.74 Å]", "F1": "1 F at 1.47 Å and 2 Cs at 3.10 and 3.40 Å", "F2": "1 F at 1.73 Å and 3 Cs (1 at 3.12 and 2 at 3.14 Å)", "F3": "2 F at 1.69 and 1.73 Å (179° apart) and 2 Cs at 3.10 and 3.17 Å", "F4": "1 F at 1.69 Å and 3 Cs (1 at 2.94, 1 at 2.97 and 1 at 3.06 Å)"}, "lowest_mixture_of_other_formulas": [{"formula": "CsF3", "space_group": "R-3m", "share_of_atoms": 0.8, "formation_energy_eV_per_atom": -1.58, "structure_is_from": "our own calculations"}, {"formula": "F2", "space_group": "C2/c", "share_of_atoms": 0.2, "formation_energy_eV_per_atom": -0.048, "structure_is_from": "the Materials Project"}], "energy_above_that_mixture_meV_per_atom": 18}, "notes_on_the_results": {"notes": ["DFT reaches this structure both by itself and after a learned potential has taken the relaxation's first steps. No distortion of lower symmetry was looked for, except any that an order of spins or orbitals brings, so the crystal may be unstable against one.", "The crystal's relaxation moved far from the starting structure.", "No moments survive from a start with parallel spins.", "The band gap is indirect, from Γ to a point near k = (0.5, 0.44, 0). The least direct gap lies at a point near k = (0.5, 0.38, −0.02). Here k is in the reciprocal axes of the conventional cell."]}, "run_times": {"relaxation_and_ground_state": ["The learned potential PET-MAD, first guess at the structure, which DFT may not use (20 atoms): 21 s on 4 vCPUs (AMD EPYC).", "r²SCAN single point, 2 runs (20 atoms, spin-polarised): 24 s (36 k-points) and 26 s (24 k-points) on 4 vCPUs (Intel Xeon).", "r²SCAN single point (20 atoms, 96 k-points): 8 s on 16 vCPUs (Intel Xeon).", "r²SCAN relaxation, 3 runs (20 atoms): from 6 s (18 k-points, 2 steps) to 13 s (24 k-points, 14 steps) on 16 vCPUs (Intel Xeon), summing to 28 s.", "r²SCAN single point with band energies, 3 runs (20 atoms, 24 k-points): from 6 s (bands at 34 k-points) to 15 s (bands at 70 k-points) on 16 vCPUs, summing to 33 s.", "Together these used 23 vCPU-minutes."]}}